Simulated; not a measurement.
{"formula": "Bi12GeO20", "space_group": "I23", "property": "Pockels effect", "method": {"name": "r²SCAN perturbation theory for χ⁽²⁾, the Raman tensors, the Born charges and the vibrations at Γ, in a clamped cell at 0 K and at low optical frequency", "program": "The DFT code, with our own scripts for combining those by Veithen, Gonze and Ghosez's formula", "known_error": "In our tests on ten bulk crystals with gaps over 1.5 eV in r²SCAN, a main entry was typically 16% from the measured one and 0.6 to 1.3 times it, but three or four times off against films of AlN and GaN, and other entries were rougher."}, "notes": ["r is in Voigt's notation, with x, y and z along a, b and c. Symmetry gives the entries that aren't listed, and all change sign in the inverted crystal.", "Each largest value is over all polarisations of the light and directions of the field. The field's sense, which isn't given, is the one that makes r positive, and its parts' signs follow that.", "A field E changes the refractive index n by −n³rE/2.", "A direction in square brackets is a lattice vector's.", "The tests that give the known error had no compound of Bi.", "The values leave out spin–orbit coupling.", "The remaining notes are on the crystal's structure and ground state.", "With spin–orbit coupling a gap in r²SCAN is usually too narrow, so it needn't be nearer the real one than the gap without."], "caution": "The crystal's structure or ground state is in some doubt; see the notes after the results.", "values": {"largest_r_pm_per_V": 3.61, "largest_n3r_pm_per_V": 49.0, "largest_n3r_over_the_permittivity_along_the_field_pm_per_V": 1.31, "of_the_largest_r": {"light_polarised": "along [111]", "field": "along [111]", "electrons_part_pm_per_V": 0.62, "ions_part_pm_per_V": 3.0, "clamped_permittivity_along_the_field": 37.5, "vibrations_that_give_most": [{"frequency_cm-1": 98, "part_pm_per_V": 1.51, "kinetic_energy": "86% on Bi and 13% on O"}, {"frequency_cm-1": 45, "part_pm_per_V": -0.73, "kinetic_energy": "94% on Bi"}, {"frequency_cm-1": 56, "part_pm_per_V": 0.67, "kinetic_energy": "92% on Bi"}]}, "r_pm_per_V": {"r41": -3.13}, "electrons_parts_pm_per_V": {"r41": -0.54}, "ions_parts_pm_per_V": {"r41": -2.59}, "refractive_index": 2.384}, "measured": ["Measured: refractive index 2.55.", "Measured: refractive index 2.5476 (sillenite, single crystal, at 632.8 nm).", "Measured: refractive index 2.55 (body-centred cubic, at 510 nm, 298 K)."], "structure": {"cell": {"a": 10.191}, "sites": [["Bi", "24f", 0.0165, 0.1762, 0.6813], ["Ge", "2a", 0, 0, 0], ["O", "8c", 0.1003, 0.1003, 0.1003], ["O", "8c", 0.3049, 0.3049, 0.3049], ["O", "24f", 0.0127, 0.3663, 0.2515]], "relaxed_in": "r²SCAN", "starting_structure": "a measured one from the Crystallography Open Database"}, "ground_state": {"method": "r²SCAN", "program": "dft", "energy_above_hull_meV_per_atom": 0, "magnetic_order": "none"}, "notes_on_the_results": {"notes": ["The electrons' response keeps r²SCAN's own gap, which is about 2.9 eV on its k-mesh, though a mesh can miss the band edges. The cell is clamped, as above its acoustic resonances, so the part that a piezoelectric strain adds is left out.", "The product n³r is largest for about the same light and field as r.", "The ratio of n³r to the clamped permittivity along the field is largest for about the same light and field as r.", "The remaining notes are on the crystal's structure and ground state.", "The ground state's band edges weren't searched for again with spin–orbit coupling, so its gap with that may be too wide.", "Without spin–orbit coupling, a wide gap in r²SCAN of an oxide of Bi is typically within about 10% of the measured edge of absorption."]}, "run_times": {"this_property": ["r²SCAN DFPT Raman tensors and χ⁽²⁾ with their ground state (33 atoms, 2×2×2 k-mesh, 4×4×4 k-mesh for the field's response in a reduced basis): 51 min on 16 vCPUs (Intel Xeon).", "r²SCAN DFPT Γ-point phonons, permittivity and Born charges with their ground state (33 atoms, 3×3×3 k-mesh, 4×4×4 k-mesh for the field's response in a reduced basis): 20 min on 16 vCPUs (Intel Xeon).", "Together these used 19 vCPU-hours."]}}